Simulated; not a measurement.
{"formula": "HgZn2S3", "space_group": "Fdd2", "property": "Seebeck coefficient against doping and temperature", "of": {"carriers": "holes"}, "method": {"name": "Boltzmann equation at a constant relaxation time, on r²SCAN's bands with spin–orbit coupling", "program": "The DFT code and BoltzTraP2 26.3.1", "known_error": "In our only tests with gaps over 1 eV in r²SCAN, on three oxides and TiCoSb, whose gaps reach 2.2 eV, it fell short of all 14 measured coefficients, typically by a third. Our checks add no k-points between the lines that a note describes, so a value can occasionally be off by several times what they show, above all where many bands cross near an edge, as in a supercell."}, "notes": ["Each mass is that of one parabolic band with as many holes and the same conductivity or Seebeck coefficient.", "The values without an axis are for grains of all orientations side by side.", "While one sign of carrier conducts, the coefficient depends on how the relaxation time changes with energy, and not on its length. The second set of values has scattering in proportion to the density of states, which in doped crystals missed measurements by more, nearly always falling short, and sometimes had the wrong sign.", "The highest power factor is sought among the dopings of 10¹⁷ to 10²¹ per cm³ that give the coefficient the carriers' own sign, and leave the Fermi level within 0.5 eV of the gap.", "Doping only moves the Fermi level in the static crystal's bands, which is crude at 10²¹ per cm³. Phonon drag and polarons are left out, and whether the crystal can be so doped or so heated isn't calculated.", "The remaining notes are on the crystal's structure and ground state.", "The gap in r²SCAN is typically 20 to 30% too narrow, by our tests."], "structure": {"cell": {"a": 7.88, "b": 23.652, "c": 11.056}, "sites": [["Hg", "16b", 0.0033, 0.1707, 0], ["Zn", "8a", 0, 0, 0.4993], ["Zn", "8a", 0, 0, 0.9994], ["Zn", "16b", 0.0003, 0.165, 0.4996], ["S", "16b", 0.0012, 0.2584, 0.1338], ["S", "16b", 0.0161, 0.4207, 0.6224], ["S", "16b", 0.0174, 0.0824, 0.617]], "relaxed_in": "r²SCAN", "starting_structure": "a calculated one from the Alexandria database"}, "values": {"net_doping_per_cm3": [1e+18, 1e+19, 1e+20, 1e+21], "seebeck_coefficient_microvolt_per_K": {"300 K": [578, 382, 199, 62], "600 K": [677, 479, 285, 114], "900 K": [728, 530, 334, 149]}, "seebeck_coefficient_with_scattering_by_density_of_states_microvolt_per_K": {"300 K": [499, 305, 139, 35], "600 K": [612, 415, 226, 73], "900 K": [660, 472, 278, 105]}, "seebeck_coefficient_by_axis_microvolt_per_K": {"a": {"300 K": [565, 369, 190, 61], "600 K": [670, 472, 279, 110], "900 K": [722, 524, 327, 143]}, "b": {"300 K": [605, 407, 214, 58], "600 K": [685, 487, 290, 116], "900 K": [734, 536, 339, 155]}, "c": {"300 K": [578, 382, 200, 64], "600 K": [680, 482, 288, 116], "900 K": [732, 534, 337, 153]}}, "conductivity_over_relaxation_time_1e18_per_ohm_m_s": {"300 K": [0.033, 0.33, 3.2, 29], "600 K": [0.031, 0.31, 3.1, 28], "900 K": [0.029, 0.29, 2.8, 26]}, "conductivity_over_relaxation_time_by_axis_1e18_per_ohm_m_s": {"a": {"300 K": [0.044, 0.44, 4.1, 35], "600 K": [0.038, 0.38, 3.7, 33], "900 K": [0.034, 0.34, 3.4, 31]}, "b": {"300 K": [0.022, 0.22, 2.3, 22], "600 K": [0.023, 0.23, 2.3, 21], "900 K": [0.022, 0.22, 2.2, 20]}, "c": {"300 K": [0.034, 0.33, 3.3, 31], "600 K": [0.032, 0.32, 3.1, 30], "900 K": [0.03, 0.3, 3.0, 28]}}, "undoped_seebeck_coefficient_microvolt_per_K": {"900 K": -516}, "undoped_seebeck_coefficient_with_scattering_by_density_of_states_microvolt_per_K": {"900 K": -788}, "undoped_seebeck_coefficient_by_axis_microvolt_per_K": {"a": {"900 K": -476}, "b": {"900 K": -582}, "c": {"900 K": -494}}, "undoped_conductivity_over_relaxation_time_1e18_per_ohm_m_s": {"900 K": 0.00088}, "undoped_conductivity_over_relaxation_time_by_axis_1e18_per_ohm_m_s": {"a": {"900 K": 0.00094}, "b": {"900 K": 0.00083}, "c": {"900 K": 0.00086}}, "undoped_carriers_of_each_sign_per_cm3": {"900 K": 5200000000000000.0}, "fermi_level_below_the_valence_band_top_eV": {"300 K": [-0.1, -0.04, 0.03, 0.17], "600 K": [-0.27, -0.15, -0.02, 0.16], "900 K": [-0.46, -0.28, -0.09, 0.13]}, "conductivity_mass_in_electron_masses": {"300 K": [0.85, 0.85, 0.87, 0.96], "600 K": [0.91, 0.91, 0.92, 1.0], "900 K": [0.98, 0.98, 0.99, 1.1]}, "seebeck_mass_in_electron_masses": {"300 K": [1.9, 1.9, 2.0, 2.1], "600 K": [2.1, 2.1, 2.1, 2.1], "900 K": [2.1, 2.1, 2.1, 2.0]}, "highest_power_factor_over_relaxation_time_1e10_W_per_m_K2_s": {"300 K": 15, "600 K": 38, "900 K": 59}, "doping_at_that_power_factor_per_cm3": {"300 K": 3e+20, "600 K": 6e+20, "900 K": 9e+20}, "seebeck_coefficient_at_that_power_factor_microvolt_per_K": {"300 K": 131, "600 K": 146, "900 K": 161}, "gap_of_these_bands_eV": 1.45}, "ground_state": {"method": "r²SCAN", "program": "dft", "energy_above_hull_meV_per_atom": 21, "magnetic_order": "none"}, "notes_on_the_results": {"notes": ["The bands have a gap of 1.45 eV, against a gap of 1.46 eV without spin–orbit coupling.", "Within 0.3 eV of their top, the valence bands have maxima at Γ (one valley), at Γ (one valley, 0.02 eV lower), at Γ (one valley, 0.05 eV lower), at the zone-boundary point k = (0, 1, 0) (one valley, 0.09 eV lower) and further off at other points. Here k is in the reciprocal axes of the conventional cell. Valleys with a barrier of under 15 meV between them count as one. Where two bands cross, the interpolation can make the crossing look like a valley.", "The sums count the calculated bands' states within 1.2 eV of the band edges, with BoltzTraP2's limit on the Fermi function's argument (fd._FD_XMAX) set to 60. For the second set, our script finds the mean squared velocity at each energy in bins of 0.005 meV, on up to eight randomly shifted k-meshes.", "BoltzTraP2 interpolated the bands from 909 k-points that symmetry leaves distinct, and misses further points near the edges by about 1 meV. The crystal's lattice planes lie up to 11.8 Å apart, so each k-point near a band edge was put on a line of 16 across the zone, at right angles to those planes. As a check, the sums were repeated with lines of half as many, and with a Fourier series that is smoother from one line to the next, each time with other random shifts. That changes the given tables of Seebeck coefficients and conductivities by 4% or less, with a coefficient's size taken as at least 86 μV/K and at most 500.", "At 900 K and light doping, the undoped crystal's own electrons and holes shrink the second set's values. Those values then hang on the gap.", "The undoped values hang on the gap, and the coefficient above all on the assumption that electrons and holes have the same relaxation time. At 900 K they hold only for a perfect crystal, since a real one's defects can outnumber so few carriers. At 300 and 600 K so few carriers cross the gap that they aren't given."]}, "run_times": {"this_property": ["r²SCAN+SOC single point with band energies, 4 runs (24 atoms, 25 k-points): from 47 s (bands at 14 k-points) to 2.8 min (bands at 130 k-points) on 16 vCPUs (AMD EPYC), summing to 7.1 min.", "r²SCAN+SOC single point with band energies, 5 runs (24 atoms, 25 k-points, bands at 135 k-points): 4.1 to 6.7 min each on 16 vCPUs (Intel Xeon), summing to 26 min.", "BoltzTraP2, band interpolation and Boltzmann transport, 3 runs (24 atoms, 26 bands): from 20 s to 32 s (both of those: 909 irreducible k-points) on 4 vCPUs (AMD EPYC), summing to 74 s.", "BoltzTraP2, band interpolation and search for valleys (24 atoms, 26 bands, 240 irreducible k-points): 6 s on 4 vCPUs (AMD EPYC).", "Together these used 8.8 vCPU-hours."]}}